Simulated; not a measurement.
{"formula": "RaLaFeO4", "space_group": "I4mm", "property": "relaxed structure and formation energy", "method": {"name": "r²SCAN+U (U = 2.5 eV on Fe)", "program": "dft", "known_error": "On oxides and halides with a U in our tests, it missed measured formation enthalpies by 0.03 eV per atom and volumes by 1% on average."}, "notes": ["DFT took every step of the relaxation. No distortion of lower symmetry was looked for, except any that an order of spins or orbitals brings, so the crystal may be unstable against one.", "The values with spin–orbit coupling rest on a further run, with no atom moved and the spins started along c. All the others leave it out.", "The hull is built from a list of measured and predicted phases of these elements, in the same method. Most of those were relaxed by a learned potential and then loosely by DFT, which in a few left the potential's cell as it was.", "The energies of the metals with a U, and of O₂, F₂ and Cl₂, each have a shift that is fitted to measured formation enthalpies.", "A label such as O1 counts that element's sites, in the structure's order.", "The formation energy is relative to bcc Ra, double hcp La, Fe's fitted energy and O₂'s fitted energy.", "Our list of phases has no other structure of this formula, so none was compared.", "Nearly all the compounds of Ra from which the hull is built are copies of like elements' compounds, so a missing competing phase is likelier than usual.", "Radium has no stable isotope, so this crystal is radioactive.", "Its gap is called direct or indirect in the zone of the magnetic cell, which is twice as large as the crystal's primitive cell and folds its bands.", "In our tests on oxides, the gap in r²SCAN with a U missed measured ones by 0.5 eV on average, and was about as often too wide as too narrow.", "r²SCAN+U can choose the wrong magnetic order, or give one to a crystal that really has none."], "values": {"formation_energy_eV_per_atom": -2.779, "energy_above_hull_meV_per_atom": 46, "band_gap_eV": 2.59, "gap_is_direct": true, "least_direct_gap_eV": 2.59, "density_g_per_cm3": 7.42, "volume_Å3_per_atom": 15.5, "magnetic_order": "antiferromagnetic", "kind_of_order_is_decided_in_this_method": true, "net_moment_μB_per_formula_unit": 0.0, "formation_energy_with_spin_orbit_eV_per_atom": -2.779, "band_gap_with_spin_orbit_eV": 2.57, "dimensions_of_bonding": 3, "is_polar": true, "nearest_neighbours_Å": {"Fe–O": 1.92, "La–O": 2.23, "Ra–O": 2.74}, "neighbours": {"Ra": "9 O (1 at 2.74, 4 at 2.89 and 4 at 2.97 Å)", "La": "9 O (1 at 2.23, 4 at 2.65 and 4 at 2.80 Å)", "Fe": "5 O (1 at 1.92 and 4 at 1.97 Å) [FeO₅ square pyramid]", "O1": "1 La at 2.23 Å and 4 Ra at 2.89 Å", "O2": "1 Fe at 1.92 Å, 1 Ra at 2.74 Å and 4 La at 2.80 Å", "O3": "2 Fe at 1.97 Å (173° apart), 2 La at 2.65 Å and 2 Ra at 2.97 Å"}, "shortest_distances_of_other_pairs_Å": {"La–Fe": 3.23, "Ra–Fe": 3.64, "Ra–Ra": 3.93, "La–La": 3.93, "Fe–Fe": 3.93, "Ra–La": 4.0}, "lowest_mixture_of_other_formulas": [{"formula": "Ra6La2Fe4O15", "space_group": "Cc", "share_of_atoms": 0.482, "formation_energy_eV_per_atom": -2.637, "structure_is_by_analogy": true}, {"formula": "RaLa2Fe2O7", "space_group": "I4/mmm", "share_of_atoms": 0.429, "formation_energy_eV_per_atom": -2.839, "structure_is_by_analogy": true}, {"formula": "La2O3", "space_group": "P-3m1", "share_of_atoms": 0.089, "formation_energy_eV_per_atom": -3.771, "structure_is_from": "the Materials Project"}], "energy_above_that_mixture_meV_per_atom": 46}, "structure": {"cell": {"a": 3.935, "c": 14.015}, "sites": [["Ra", "2a", 0, 0, 0], ["La", "2a", 0, 0, 0.2852], ["Fe", "2a", 0, 0, 0.6674], ["O", "2a", 0, 0, 0.4442], ["O", "2a", 0, 0, 0.8047], ["O", "4b", 0, 0.5, 0.1583]], "relaxed_in": "r²SCAN+U (U = 2.5 eV on Fe)", "before_relaxation": {"source": "a guess, made by putting other elements into another crystal's structure, with its cell estimated from like compounds, by learned potentials and a fit to DFT's volumes", "space_group": "I4mm", "cell": {"a": 3.993, "c": 13.242}, "sites": [["Ra", "2a", 0, 0, 0], ["La", "2a", 0, 0, 0.2861], ["Fe", "2a", 0, 0, 0.6587], ["O", "2a", 0, 0, 0.4507], ["O", "2a", 0, 0, 0.8037], ["O", "4b", 0, 0.5, 0.1529]]}}, "notes_on_the_results": {"notes": ["Through its 9 O, Ra shares faces with 4 Ra and 1 La, edges with 4 La and 4 Fe, and corners with 4 Ra, 4 La and 1 Fe. Through its 9 O, La shares faces with 1 Ra, 4 La and 4 Fe, edges with 4 Ra, and corners with 4 Ra and 4 La. Through its 5 O, Fe shares faces with 4 La, edges with 4 Ra, and corners with 1 Ra and 4 Fe (Fe–O–Fe 173°).", "The relaxed crystal is itself among the listed phases, one built by analogy with a form of BaLaFeO₄.", "Occupations of the d shells' natural orbitals, out of 1 for each spin, with U = 2.5 eV on Fe: Fe, majority 1.00 × 3, 0.99, 0.98 and minority 0.29, 0.27, 0.12 × 3."]}, "run_times": {"relaxation_and_ground_state": ["r²SCAN+U single point, 11 runs: from 24 s (7 atoms, 243 k-points, light settings) to 2.1 min (14 atoms, 128 k-points, spin-polarised, light settings) on 4 vCPUs (Intel Xeon), summing to 11 min.", "r²SCAN+U single point, 2 runs (14 atoms, spin-polarised): 19 s (144 k-points, light settings) and 35 s (200 k-points) on 16 vCPUs (Intel Xeon).", "r²SCAN+U search for the lowest filling of the orbitals (7 atoms, 32 k-points, spin-polarised, light settings): 17 s on 4 vCPUs (Intel Xeon).", "r²SCAN+U relaxation (7 atoms, 200 k-points, spin-polarised, 13 steps): 5.3 min on 4 vCPUs (Intel Xeon).", "r²SCAN+U relaxation (14 atoms, 48 k-points, spin-polarised, 8 steps): 69 s on 16 vCPUs (Intel Xeon).", "r²SCAN+U single point with band energies, 2 runs (14 atoms, 200 k-points, spin-polarised): 19 s (bands at 32 k-points) and 45 s (bands at 84 k-points) on 16 vCPUs.", "r²SCAN+U single point with band energies (14 atoms, 36 k-points, bands at 10 k-points, spin-polarised): 83 s on 4 vCPUs (Intel Xeon).", "r²SCAN+U+SOC single point with band energies (14 atoms, 36 k-points, bands at 10 k-points): 97 s on 16 vCPUs (Intel Xeon).", "Together these used 2.5 vCPU-hours."]}}